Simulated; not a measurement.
{"formula": "Rh4In3Al", "space_group": "P4/mmm", "property": "plasma frequency and Fermi velocity", "method": {"name": "r²SCAN", "program": "The DFT code and BoltzTraP2 26.3.1", "known_error": "In our tests on 28 metals, its plasma frequencies missed the measured ones by 13% in the median and were mostly too high, most of all in the magnets Fe and FeSn, at 1.7 and 2.6 times the measured."}, "notes": ["BoltzTraP2 interpolated the bands from 180 irreducible k-points. The sums over the Fermi surface are at 300 K, without spin–orbit coupling. The plasma frequency is Drude's, unscreened. All electrons are taken to have one mean free path λ, which isn't calculated. Correlations that make electrons heavier are left out."], "values": {"plasma_frequency_eV": 4.96, "rms_fermi_velocity_1e5_m_per_s": 7.32, "resistivity_times_mean_free_path_1e-16_ohm_m2": 16.5, "lowest_plasma_frequency_eV": 4.71, "highest_plasma_frequency_eV": 5.43, "resistivity_times_mean_free_path_along_best_axis_1e-16_ohm_m2": 12.2, "resistivity_times_mean_free_path_along_worst_axis_1e-16_ohm_m2": 20.1}, "structure": {"cell": {"a": 3.068, "c": 13.295}, "sites": [["Rh", "2g", 0, 0, 0.1314], ["Rh", "2g", 0, 0, 0.3912], ["In", "1c", 0.5, 0.5, 0], ["In", "2h", 0.5, 0.5, 0.2589], ["Al", "1d", 0.5, 0.5, 0.5]], "relaxed_in": "r²SCAN", "starting_structure": "a calculated one from the Alexandria database"}, "ground_state": {"method": "r²SCAN", "program": "dft", "energy_above_hull_meV_per_atom": 16, "magnetic_order": "none"}, "notes_on_the_results": {"notes": ["The plasma frequency is 4.71 eV in the ab plane and 5.43 along c, with a root mean square of 4.96. On their own k-mesh, these sums have 0.27 states per eV and atom at the Fermi level.", "The resistivity times λ is 20.1 × 10⁻¹⁶ Ω m² in the ab plane and 12.2 along c, with a harmonic mean of 16.5."]}, "run_times": {"this_property": ["r²SCAN single point with band energies, 2 runs (8 atoms, 324 k-points): 11 s (bands at 77 k-points) and 20 s (bands at 180 k-points) on 4 vCPUs (AMD EPYC).", "r²SCAN single point with band energies (8 atoms, 324 k-points, bands at 320 k-points): 11 s on 16 vCPUs (AMD EPYC).", "BoltzTraP2, band interpolation and Boltzmann transport, 2 runs (8 atoms): 11 s (9 bands, 180 irreducible k-points) and 13 s (10 bands, 77 irreducible k-points) on 4 vCPUs (Intel Xeon).", "Together these used 6.6 vCPU-minutes."]}}